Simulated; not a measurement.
{"what": "The passage of one Ti atom through graphene with a single C vacancy.", "series": ["Metals through graphene with a single C vacancy (the metal changes)", "Ti through graphene with a single C vacancy, under biaxial tension (the strain changes)", "Ti through openings in graphene (the opening changes)"], "method": "Plane-wave PAW DFT in our DFT code, with a smooth cutoff about 390 eV, Gaussian smearing of 0.05 eV, a dipole correction and a search for lower electronic states at each minimum and top. Structures, and every value that names no other method, are from r²SCAN+rVV10 on a shifted 2×2 k-mesh, at its own lattice constant. The values of HSE06+rVV10, rev-vdW-DF2, RPBE are single points at those structures, and not their own minima or saddles. HSE06's rVV10 has our DFT code's own fitted damping. RPBE has no dispersion. Each value under energies includes the change that r²SCAN+rVV10 gave on a shifted 4×4 k-mesh. The periodic cell is neutral, with one guest, and the sheet free-standing, with no substrate, metal film or field. Energies are static, with no zero-point or thermal terms, and with collinear spin and no spin–orbit coupling.", "search": "The learned potential PET-MAD-S 1.6 proposed the structures: it dropped the atom on up to ten spots of each face (or of one, where they're alike) and put it at 16 random places in the sheet, all within 2.3 Å of the defect's middle, and relaxed 14 ways through, of which 1 had its minima relaxed in DFT. The minima and tops given here were then relaxed in r²SCAN+rVV10, with every atom free and the cell fixed, the tops by a climbing elastic band. The atom was also dropped into the widest channel in r²SCAN+rVV10 itself. The path is the lowest over all those hops, which may be joined through copies by symmetry. Hops that looked far lower than the highest weren't climbed. No path was tried on which the atom stays behind in place of one of the sheet's, so a lower route may exist.", "lab_check": "The barriers are unchecked, as we found no measured one for a metal's passage through a known opening. Against related measurements, mostly on supported sheets or bulk crystals, r²SCAN+rVV10 missed two of our marks. Taking a top under the free atom's energy plus 0.3 eV as passable, it gave 4 of 5 reported outcomes (3 of them inferred with DFT's help), but not the only one that was blocked, Au at bilayer silica. For K on graphene it gave a binding 46% (0.46 eV) stronger, and a height just over 7% lower, than those on graphite, against marks of 25% and 7%. It met our marks on 6 bond lengths in graphene's holes (1.2% off on average; 4 are EXAFS fits of N-doped carbon powders) and on adatoms' sites and magnetism (5 of 6 right, but not Co's site).", "known_errors": "The search can miss a lower path or minimum. A second one, with other random starts and twice the effort, moved 5 of 58 random cases' barriers by over 0.1 eV: one down by 0.4 eV (53%), and four up by 8 to 14%. Another learned potential led DFT to a barrier over 0.1 eV lower in 2 of 27 (by 4 to 5%), and to such a deeper minimum in 1 of 28 (by 7% of its binding). Cells about twice as large moved 10 barriers by 0.05 eV on average (1.5% of their mean, but 45% of the smallest), and their binding energies by up to 7%, though the cases that depend most on the k-mesh weren't among them. In 4 cases VASP, on the same structures, differed by up to 0.02 eV in the barrier (at most 8%) and up to 0.13 eV in the binding energy (29% of that one).", "definitions": "A minimum counts if the guest has pulled none of the sheet's atoms from its place and lies within 3.1 Å of the defect's axis, or else only where no other was found. A landing is the lowest such one that an atom dropped from that side relaxed into, which can lie within the sheet, or at which the proposed paths stopped at over 0.5 Å from the middle on that side, if the way from there has the same top. A barrier is the path's top over that landing, so it leaves out the energy to get away again afterwards. The binding energy is the free atom's and the empty sheet's, less that of the deepest minimum that counts, which needn't lie on the path. A height is over the sheet's middle plane, as that lies about the atom. The solid metal is hcp Ti.", "empty_sheet": {"cell": "C71", "unstrained_lattice_constant_A": 2.455, "faces_are_alike": true, "widest_straight_channel_radius_to_the_nuclei_A": 1.4, "buckling_A": 0.01, "cell_moment_muB": {"r²SCAN+rVV10": 2.0, "HSE06+rVV10": 2.0, "rev-vdW-DF2": 1.86, "RPBE": 1.96}, "work_function_of_the_upper_face_eV": 4.51, "about": "This is the lowest form that was found from starts near the plain cut. One whose atoms have hopped to other sites could be lower.", "largest_move_as_the_opening_relaxed_A": 0.2}, "free_atom_moment_muB": {"r²SCAN+rVV10": 4.0, "HSE06+rVV10": 2.0, "rev-vdW-DF2": 3.47, "RPBE": 3.67}, "outcome": "In r²SCAN+rVV10 the opening holds the atom 6.1 eV more tightly than the perfect sheet does, so getting away costs more than passing.", "energies": {"barrier_from_above_eV": {"r²SCAN+rVV10": 3.78, "HSE06+rVV10": 3.88, "rev-vdW-DF2": 3.76, "RPBE": 3.61}, "binding_energy_eV": {"r²SCAN+rVV10": 7.64, "HSE06+rVV10": 7.65, "rev-vdW-DF2": 8.11, "RPBE": 7.33}, "top_over_the_free_atom_eV": {"r²SCAN+rVV10": -3.86, "HSE06+rVV10": -3.77, "rev-vdW-DF2": -4.35, "RPBE": -3.72}, "deepest_minimum_over_the_solid_metal_eV": {"r²SCAN+rVV10": -2.76}, "top_over_the_solid_metal_eV": {"r²SCAN+rVV10": 1.01}, "deepest_minimum_over_an_adatom_on_the_perfect_sheet_eV": {"r²SCAN+rVV10": -6.14, "HSE06+rVV10": -6.31, "rev-vdW-DF2": -6.35, "RPBE": -6.2}, "top_over_an_adatom_on_the_perfect_sheet_eV": {"r²SCAN+rVV10": -2.36, "HSE06+rVV10": -2.43, "rev-vdW-DF2": -2.59, "RPBE": -2.59}}, "agreement": {"barrier_from_above": "The 4 functionals span 0.27 eV (7% of r²SCAN+rVV10's value), and agree on the sign.", "binding_energy": "The 4 functionals span 0.78 eV (10% of r²SCAN+rVV10's value), and agree on the sign.", "top_over_the_free_atom": "The 4 functionals span 0.63 eV (16% of r²SCAN+rVV10's value), and agree on the sign."}, "rates": {"about": "log₁₀ of the passages a second of an atom at the upper landing, by Arrhenius's law with an assumed, and not calculated, attempt frequency of 10¹³ per second. It leaves out getting away on the far side, and the atom's leaving by easier ways.", "at_100_C": {"r²SCAN+rVV10": -38.1, "HSE06+rVV10": -39.4, "rev-vdW-DF2": -37.8, "RPBE": -35.8, "spread_in_decades": 3.6}, "at_400_C": {"r²SCAN+rVV10": -15.3, "HSE06+rVV10": -16.0, "rev-vdW-DF2": -15.2, "RPBE": -14.0, "spread_in_decades": 2.0}}, "landing_from_above": {"height_A": 1.35, "nearest_neighbours_A": {"C": [1.92, 1.92, 1.92]}, "guest_hirshfeld_moment_muB": 0.0, "guest_bader_charge_e": 1.56, "largest_move_of_a_sheet_atom_A": 0.57, "cell_moment_muB": {"r²SCAN+rVV10": 0.0, "HSE06+rVV10": 0.0, "rev-vdW-DF2": 0.0, "RPBE": 0.0}, "work_function_of_the_upper_face_eV": 3.5}, "top_of_the_path": {"height_A": -0.3, "nearest_neighbours_A": {"C": [1.83, 1.83, 1.88, 2.51, 2.51]}, "guest_hirshfeld_moment_muB": 0.0, "guest_bader_charge_e": 1.77, "largest_move_of_a_sheet_atom_A": 1.18, "cell_moment_muB": {"r²SCAN+rVV10": 0.0, "HSE06+rVV10": 0.0, "rev-vdW-DF2": 0.0, "RPBE": 0.0}, "work_function_of_the_upper_face_eV": 4.3, "energy_of_bending_the_sheet_alone_eV": 3.39}, "path": {"about": "From above to below, in r²SCAN+rVV10, without the finer mesh. Energies count from the landing from above, and the images' include the smearing's entropy.", "steps": [{"minimum_eV": 0.0, "height_A": 1.35, "nearest_neighbours_A": {"C": [1.92, 1.92, 1.92]}}, {"hop": "climbed", "top_eV": 3.79, "images_height_A": [1.35, 1.19, 0.93, -0.3, -1.25, -1.35], "images_eV": [0.0, 0.22, 0.72, 3.79, 0.19, 0.0], "images_cell_moment_muB": [0, 0, 0, 0, 0, 0]}, {"minimum_eV": 0.0, "height_A": -1.35, "nearest_neighbours_A": {"C": [1.92, 1.92, 1.92]}}], "crosses_this_far_from_the_axis_A": 0.0}, "structures": {"about": "Cartesian positions in Å, from r²SCAN+rVV10, of the guest and of 24 of the sheet's atoms about its way.", "cell": [[14.728, 0.0, 0.0], [-7.364, 12.755, 0.0], [0.0, 0.0, 14.0]], "empty": ["C 1.19 -0.51 0.00", "C -1.14 1.99 0.00", "C 0.15 1.29 0.00", "C -1.18 3.46 0.00", "C 1.15 -1.98 0.00", "C 2.40 -2.75 0.00", "C 2.46 0.05 0.00", "C 3.68 -0.68 0.00", "C 1.28 2.10 0.00", "C 2.53 1.46 0.00", "C 0.02 4.21 0.00", "C 1.25 3.53 0.00", "C 3.66 -2.09 0.00", "C 3.73 2.15 0.00", "C -3.73 -0.74 0.00", "C -3.72 -2.15 0.00", "C -2.50 -2.86 0.00", "C -2.50 -0.04 0.00", "C -1.37 -0.79 0.00", "C -3.65 2.10 0.00", "C -2.43 1.38 0.00", "C 0.00 -4.21 0.00", "C -1.28 -2.15 0.00", "C -0.02 -2.79 0.00"], "landing_from_above": ["Ti 0.00 0.00 1.65", "C 1.32 -0.76 0.50", "C -1.24 2.16 0.27", "C 0.00 1.53 0.50", "C -1.24 3.56 0.06", "C 1.25 -2.15 0.27", "C 2.47 -2.85 0.06", "C 2.49 -0.01 0.27", "C 3.70 -0.71 0.06", "C 1.24 2.16 0.26", "C 2.47 1.43 0.22", "C 0.00 4.26 0.01", "C 1.24 3.56 0.06", "C 3.69 -2.13 0.01", "C 3.68 2.13 0.05", "C -3.70 -0.71 0.06", "C -3.69 -2.13 0.01", "C -2.47 -2.85 0.06", "C -2.49 -0.01 0.27", "C -1.33 -0.77 0.50", "C -3.68 2.13 0.05", "C -2.47 1.42 0.23", "C 0.00 -4.25 0.05", "C -1.25 -2.15 0.27", "C 0.00 -2.85 0.22"], "top_of_the_path": ["Ti 0.00 -0.03 -0.66", "C 1.61 -0.81 -1.06", "C -1.24 2.13 0.14", "C 0.00 1.52 0.40", "C -1.24 3.56 0.13", "C 1.33 -2.15 -0.72", "C 2.49 -2.86 -0.26", "C 2.59 -0.01 -0.41", "C 3.76 -0.71 -0.08", "C 1.24 2.14 0.14", "C 2.48 1.40 -0.09", "C 0.00 4.25 0.17", "C 1.24 3.56 0.12", "C 3.72 -2.14 -0.09", "C 3.69 2.12 0.05", "C -3.76 -0.71 -0.08", "C -3.72 -2.14 -0.09", "C -2.49 -2.85 -0.26", "C -2.59 -0.01 -0.40", "C -1.61 -0.80 -1.06", "C -3.69 2.12 0.05", "C -2.48 1.40 -0.08", "C 0.00 -4.22 -0.34", "C -1.33 -2.15 -0.72", "C 0.00 -2.82 -0.68"]}, "run_times": ["relaxation with r²SCAN+rVV10 in our DFT code (2 atoms): 4 s on 8 vCPUs (AMD EPYC).", "starting structures, relaxed by the learned potential PET-MAD-S 1.6 (71 atoms): 60 s on 4 vCPUs (AMD EPYC).", "r²SCAN+rVV10 relaxations in our DFT code, with searches for lower electronic states, 17 runs (71 to 72 atoms): 108 to 320 s each on 16 vCPUs (AMD EPYC).", "a search for resting places and paths, by the learned potential PET-MAD-S 1.6 (72 atoms): 725 s on 8 vCPUs (AMD EPYC).", "r²SCAN+rVV10 climbing elastic band in our DFT code, with a search for lower electronic states at its top (72 atoms): 388 s on 16 vCPUs (AMD EPYC).", "single points in our DFT code, with searches for lower electronic states, by r²SCAN+rVV10, rev-vdW-DF2, RPBE, 4 runs (1 to 72 atoms): 187 to 425 s each on 16 vCPUs (AMD EPYC).", "HSE06+rVV10 single point in our DFT code, started from r²SCAN+rVV10's, with searches for lower electronic states, 4 runs (1 to 72 atoms): 14 to 32 s each on one H200.", "single points in our DFT code, with searches for lower electronic states, by r²SCAN+rVV10 (71 atoms): 156 s on 16 vCPUs (AMD EPYC).", "r²SCAN+rVV10 single points of the free atom in our DFT code, from 2 starts of its spin, with searches for lower electronic states (1 atoms): 82 s on 8 vCPUs (AMD EPYC 9755).", "rev-vdW-DF2 single points of the free atom in our DFT code, from 2 starts of its spin, with searches for lower electronic states (1 atoms): 89 s on 8 vCPUs (AMD EPYC 9755).", "RPBE single points of the free atom in our DFT code, from 2 starts of its spin, with searches for lower electronic states (1 atoms): 141 s on 8 vCPUs (AMD EPYC 9755).", "HSE06+rVV10 single points of the free atom in our DFT code, from 2 starts of its spin, with searches for lower electronic states (1 atoms): 354 s on 8 vCPUs (AMD EPYC 9755).", "r²SCAN+rVV10 relaxation of the solid metal in our DFT code (2 atoms): 17 s on 8 vCPUs (AMD EPYC)."]}